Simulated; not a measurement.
{"series": "Exchange of hydroxide, oxide or water for H₂O₂, to give Ge(IV) with n × peroxide, at a net charge of −2", "what_changes": "the number of ligands, n", "about": "These values are gathered from the members' own records, and the series may have further members that aren't given here. A pair of members is compared in the methods that have both. The methods disagree on it if two put it in opposite orders, each by more than any stated margin, and it's otherwise too close to tell if one is within that margin. Signs are counted likewise. A percentage is null where the mean size is within the margin. Agreement between methods doesn't show that they're right.", "quantities": [{"quantity": "log₁₀ K of exchange, with 12 outer waters", "methods_and_checks": ["Single points in def2-TZVPD and SMD water, with any CCSD(T) in a local approximation (DLPNO) and near its basis limit, on B3LYP-D4's structures and vibrations of the lowest forms that a learned potential proposed, at 25 °C. Any CCSD(T) has ωB97M-V's outer waters. All methods share their arrangements, which scatter by about 6 kJ/mol a solute, so small differences between members may be chance. We found too few measured constants of this sort to check it. As a rough guide, this is the check of our binding constants. Against 553 binding constants that were measured, or follow from measured constants, ωB97M-V's values with 12 outer waters were 2.5 powers of ten off on average (50% of their mean size), with a mean error of +1.8."], "members": [{"member": "n = 1", "note": "[Ge(OH)₆]²⁻ + H₂O₂ ⇌ [Ge(HO₂)(OH)₅]²⁻ + H₂O.", "ωB97M-V": 3.3, "PBE0-D3(BJ)": 3.5, "r²SCAN-D4": 3.2, "CCSD(T)": 4.1}, {"member": "n = 2", "note": "[Ge(HO₂)(OH)₅]²⁻ + H₂O₂ ⇌ [Ge(HO₂)₂(OH)₄]²⁻ + H₂O.", "ωB97M-V": 2.3, "PBE0-D3(BJ)": 2.6, "r²SCAN-D4": 2.5, "CCSD(T)": 2.9}, {"member": "n = 3", "note": "[Ge(HO₂)₂(OH)₄]²⁻ + H₂O₂ ⇌ [Ge(HO₂)₃(OH)₃]²⁻ + H₂O.", "ωB97M-V": -1.4, "PBE0-D3(BJ)": -0.9, "r²SCAN-D4": -2.0, "CCSD(T)": -1.0}], "agreement": {"margin": 0.5, "all methods": {"on_each_member's_sign": {"agree": 3, "disagree": 0}, "on_each_pair's_order": {"agree": 3, "disagree": 0}}, "PBE0-D3(BJ) against ωB97M-V": {"on_each_member's_sign": {"agree": 3, "disagree": 0}, "on_each_pair's_order": {"agree": 3, "disagree": 0}, "mean_difference": 0.333, "mean_absolute_difference_as_percent_of_the_mean_size": 14.3, "mean_absolute_difference_in_changes_between_members_as_percent_of_their_mean_size": 6.4}, "r²SCAN-D4 against ωB97M-V": {"on_each_member's_sign": {"agree": 3, "disagree": 0}, "on_each_pair's_order": {"agree": 3, "disagree": 0}, "mean_difference": -0.167, "mean_absolute_difference_as_percent_of_the_mean_size": 12.9, "mean_absolute_difference_in_changes_between_members_as_percent_of_their_mean_size": 17.0}, "CCSD(T) against ωB97M-V": {"on_each_member's_sign": {"agree": 3, "disagree": 0}, "on_each_pair's_order": {"agree": 3, "disagree": 0}, "mean_difference": 0.6, "mean_absolute_difference_as_percent_of_the_mean_size": 25.7, "mean_absolute_difference_in_changes_between_members_as_percent_of_their_mean_size": 8.5}}}, {"quantity": "log₁₀ K of exchange, with no outer waters", "methods_and_checks": ["Single points in def2-TZVPD and SMD water, with any CCSD(T) in a local approximation (DLPNO) and near its basis limit, on B3LYP-D4's structures and vibrations of the lowest forms that a learned potential proposed, at 25 °C. Each species' form was chosen by ωB97M-V, allowing for outer waters, and so needn't be its lowest without them, or in another method. We found too few measured constants of this sort to check it. As a rough guide, this is the check of our binding constants. Against 553 binding constants that were measured, or follow from measured constants, ωB97M-V's values with no outer waters were 9.3 powers of ten off on average (185% of their mean size), with a mean error of +9.3."], "members": [{"member": "n = 1", "note": "[Ge(OH)₆]²⁻ + H₂O₂ ⇌ [Ge(HO₂)(OH)₅]²⁻ + H₂O.", "ωB97M-V": 3.7, "PBE0-D3(BJ)": 4.1, "r²SCAN-D4": 4.9, "LC-ωPBE-D3(BJ)": 3.6, "CCSD(T)": 4.4}, {"member": "n = 2", "note": "[Ge(HO₂)(OH)₅]²⁻ + H₂O₂ ⇌ [Ge(HO₂)₂(OH)₄]²⁻ + H₂O.", "ωB97M-V": 3.2, "PBE0-D3(BJ)": 3.5, "r²SCAN-D4": 4.4, "LC-ωPBE-D3(BJ)": 3.1, "CCSD(T)": 3.8}, {"member": "n = 3", "note": "[Ge(HO₂)₂(OH)₄]²⁻ + H₂O₂ ⇌ [Ge(HO₂)₃(OH)₃]²⁻ + H₂O.", "ωB97M-V": 1.1, "PBE0-D3(BJ)": 1.0, "r²SCAN-D4": 1.8, "LC-ωPBE-D3(BJ)": 0.8, "CCSD(T)": 1.4}], "agreement": {"margin": 0.5, "all methods": {"on_each_member's_sign": {"agree": 3, "disagree": 0}, "on_each_pair's_order": {"agree": 2, "disagree": 0, "too_close_to_tell": 1}}, "PBE0-D3(BJ) against ωB97M-V": {"on_each_member's_sign": {"agree": 3, "disagree": 0}, "on_each_pair's_order": {"agree": 2, "disagree": 0, "too_close_to_tell": 1}, "mean_difference": 0.2, "mean_absolute_difference_as_percent_of_the_mean_size": 10.0, "mean_absolute_difference_in_changes_between_members_as_percent_of_their_mean_size": 19.2}, "r²SCAN-D4 against ωB97M-V": {"on_each_member's_sign": {"agree": 3, "disagree": 0}, "on_each_pair's_order": {"agree": 2, "disagree": 0, "too_close_to_tell": 1}, "mean_difference": 1.03, "mean_absolute_difference_as_percent_of_the_mean_size": 38.8, "mean_absolute_difference_in_changes_between_members_as_percent_of_their_mean_size": 19.2}, "LC-ωPBE-D3(BJ) against ωB97M-V": {"on_each_member's_sign": {"agree": 3, "disagree": 0}, "on_each_pair's_order": {"agree": 2, "disagree": 0, "too_close_to_tell": 1}, "mean_difference": -0.167, "mean_absolute_difference_as_percent_of_the_mean_size": 6.3, "mean_absolute_difference_in_changes_between_members_as_percent_of_their_mean_size": 7.7}, "CCSD(T) against ωB97M-V": {"on_each_member's_sign": {"agree": 3, "disagree": 0}, "on_each_pair's_order": {"agree": 2, "disagree": 0, "too_close_to_tell": 1}, "mean_difference": 0.533, "mean_absolute_difference_as_percent_of_the_mean_size": 20.0, "mean_absolute_difference_in_changes_between_members_as_percent_of_their_mean_size": 15.4}}}, {"quantity": "the product's shortest bond from the centre to that ligand, in Å", "methods_and_checks": ["B3LYP-D4 in C-PCM water, with no outer waters. Each species' form was chosen by ωB97M-V, allowing for outer waters, and so needn't be its lowest without them, or in another method."], "members": [{"member": "n = 1", "note": "In [Ge(HO₂)(OH)₅]²⁻.", "B3LYP-D4": 1.984}, {"member": "n = 2", "note": "In [Ge(HO₂)₂(OH)₄]²⁻.", "B3LYP-D4": 1.988}, {"member": "n = 3", "note": "In [Ge(HO₂)₃(OH)₃]²⁻.", "B3LYP-D4": 1.926}]}]}